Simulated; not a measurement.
{"step": "AlCl3* + ScI3* → AlCl3I* + ScI2*", "face": "Al₃Sc(111)", "about": "Part of a network of reactions for the thermal atomic layer deposition of Al3Sc on itself. The slab was cut from the crystal at rev-vdW-DF2's lattice (a = 4.094 Å), and is 7.3 Å thick, with its lowest 50% of atoms held and Al and Sc outermost. In rev-vdW-DF2 it had the lowest surface energy of 9 endings of 5 low-index faces that aren't polar, each in its smallest cell, at chemical potentials midway between those of the film's equilibria with its two neighbouring solids. In rev-vdW-DF2's tests of this slab with Cl, CO and an adatom, a finer k-mesh than the energies' moved an energy of adsorption by up to 0.03 eV (2.3%), a wider cell (where the site was the same) by 0.04 eV (2.8%), and more held layers by 0.11 eV (7.6%), where the percentages are of those energies' mean size.", "method": "Plane-wave PAW DFT in our DFT code. rev-vdW-DF2 made the structures and vibrations, from starts that learned potentials proposed, and r²SCAN+rVV10, optB88-vdW and RPBE are single points on those structures. optB88-vdW is close kin to rev-vdW-DF2, so their agreement shows little, and RPBE has no dispersion, so it binds large fragments too weakly. A star marks what is adsorbed. Each fragment is alone in its cell on a clean face, where a film that grows is crowded and rough. Energies are electronic, with no zero-point energy unless they say so. The slab is Al84Sc28, with its lowest 56 atoms held, in a cell of 2.03 nm² by 25 Å, with a dipole correction. Its k-mesh is 2×2 shifted for structures and 2×2 shifted for energies, which are extrapolated from a Gaussian smearing of 0.2 eV. Each energy had a search for lower electronic states. rev-vdW-DF2's also tested for a magnet, and the other methods have spin only where it found one. Wavenumbers are with the slab held still, so by the reduced mass the stretch of a bond to one of its atoms is too low, by up to about half where that atom is much the lighter. Reactants and products are each at their lowest found, and apart, from runs that aren't among those timed here. For a metal complex that any cycle doses, a whole silane, H2, O2, O3 and N2O, that is only among the forms in which it lands from the gas. Atoms count as bonded within 1.22 times the sum of their covalent radii plus 0.1 Å, and hollows of different stacking aren't told apart.", "search": "The learned potential PET-MAD began 36 scans and 80 guesses with the bonds half made, and refined the lowest. Another learned potential climbed from 32 copies of the lowest tops. DFT tried 1 of the lowest paths, and a lower one may exist. Moves between sites and conformers are taken to be faster than the step. One calculator jumped between all these structures, which is the likely cause of any warning on its trajectory's energy.", "known_errors": ["Against 15 barriers of small molecules on Ru, Rh, Ir and NiAl, derived from measurements (three are those of functionals that match molecular beams, one of them RPBE), the mean absolute error was 0.41 eV (46% of the mean size) in rev-vdW-DF2, 0.50 (55%) in r²SCAN+rVV10, 0.35 (39%) in optB88-vdW and 0.16 (18%) in RPBE. On average rev-vdW-DF2 put the 7 from the gas 0.56 eV (77%) too low, the 5 splittings on the surface 0.29 eV (31%) too low and the 3 recombinations 0.28 eV (22%) too high. In rev-vdW-DF2, 29 differences between them of over 0.2 eV (0.87 on average) were 58% off, and 86% had the right sign. So rev-vdW-DF2 missed our pass mark (0.2 eV and 25%, with differences under 50% off and 85% right in sign). RPBE met it. Trends between faces are barely tested. No measured case had a halogen, a precursor or a large ligand, or was on Mo or a silicide.", "In all 26 whole reactions that were checked against tabulated enthalpies (of metal halides, carbonyls and RuO₄), all four methods put the way from the gaseous precursor to the film too far uphill, by a mean 1.6 to 1.9 eV a molecule (47% to 57% of the mean size). Their spread doesn't show this error, and how it's shared among the steps is unknown.", "A random 162 steps were searched again on PET-MAD alone, about three times as hard and from another seed. In rev-vdW-DF2 its top was over 0.1 eV lower (about 14% of a typical barrier) in 24, and that much higher in 11. Only 10 of the lower ones were converged saddles that lead to the products, and those were at most 0.5 eV lower.", "As a test of the program alone, VASP made r²SCAN+rVV10 single points on the same structures for 1099 steps of smaller fragments without spin. Its barriers differed from our DFT code's by a mean 0.004 eV (0.6% of their mean size), and by at most 0.03."], "outcome": "On the lowest proposed path DFT couldn't converge this step's saddle, so the barrier is only an estimate, which may be too high or too low. The top is no stationary point: DFT relaxed it with its reacting coordinates held where PET-MAD's path was highest, and with springs on any other bond within the adsorbate that was about to part. ", "reaction_energy_eV": {"rev-vdW-DF2": 1.31, "r²SCAN+rVV10": 1.34, "optB88-vdW": 1.29, "RPBE": 1.13, "range": "0.21 eV, 17% of their mean size (0.05 eV without RPBE)", "signs": "agree"}, "in_rev-vdW-DF2": {"apart": {"AlCl3*": "Al to 2 Al and 1 Sc; Cl to 1 Al and 1 Sc; Cl to 1 Sc", "ScI3*": "Sc to 3 Al; I to 1 Sc (×3)", "AlCl3I*": "Cl to 1 Sc; I to 1 Sc", "ScI2*": "Sc to 3 Al; I to 1 Sc (×2)"}, "at_the_top": {"bonds_to_the_slab_Å": {"Al1–Al(s)": [2.59, 3.08], "Al1–Sc(s)": [3.41], "Cl3–Sc(s)": [2.77], "Cl4–Al(s)": [2.73], "Sc5–Al(s)": [2.86, 2.88, 2.97], "I6–Sc(s)": [2.96], "I7–Al(s)": [2.8], "I7–Sc(s)": [3.02], "I8–Sc(s)": [3.02]}, "own_bonds_Å": {"Al1–Cl2": 2.42, "Al1–Cl3": 2.31, "Al1–Cl4": 2.26, "Cl2–Sc5": 2.52, "Sc5–I6": 2.86, "Al1–I7": 3.21, "Sc5–I8": 2.83}, "bader_charge_e": -1.51, "bader_charges_e": {"Al1": 1.31, "Cl2": -0.79, "Cl3": -0.81, "Cl4": -0.83, "Sc5": 1.48, "I6": -0.59, "I7": -0.65, "I8": -0.63}, "work_function_eV": {"clean": 4.43, "with_it": 4.63}, "d_band_centre_of_the_bonded_atoms_when_clean_eV": 1.96, "largest_move_of_a_slab_atom_Å": 0.29, "wavenumbers_cm-1": "50i 22 26 30 40 48 53 56 68 73 81 82 92 105 122 144 163 187 191 219 226 287 313 355"}}, "notes": ["Whatever has over nine atoms other than H, or touched its own image, is in a wider cell than the rest. Each energy is taken against its own cell's clean slab.", "Past the top further bonds part, to give ScClI2* + AlClI* + Cl*, so the path doesn't end at the equation's products, and any backward rate follows only from detailed balance. ", "In rev-vdW-DF2, r²SCAN+rVV10, optB88-vdW the top lies below the reactants or the products, so the barrier is only the rise to the higher of those."], "run_times": ["a search for a fragment's poses with the learned potential PET-MAD (116 atoms): 806 s on 16 vCPUs (Intel Xeon).", "a search for a step's saddles with the learned potential PET-MAD (120 atoms): 5,727 s on 16 vCPUs (Intel Xeon).", "rev-vdW-DF2 search for a saddle and its ends in our DFT code, with the learned potential PET-MAD choosing the steps (120 atoms): 11,783 s on 16 vCPUs (Intel Xeon).", "rev-vdW-DF2 relaxation of a slab in our DFT code (112 atoms): 53 s on 16 vCPUs (AMD EPYC).", "rev-vdW-DF2 single point on a slab in our DFT code, with a search for lower electronic states, 3 runs (112 to 120 atoms): 30 to 324 s each on 16 vCPUs (AMD EPYC).", "r²SCAN+rVV10 single point on a slab in our DFT code, with a search for lower electronic states, 2 runs (112 to 120 atoms): 126 to 190 s each on 16 vCPUs (AMD EPYC, Intel Xeon).", "optB88-vdW single point on a slab in our DFT code, with a search for lower electronic states, 2 runs (112 to 120 atoms): 41 to 43 s each on 16 vCPUs (AMD EPYC).", "RPBE single point on a slab in our DFT code, with a search for lower electronic states, 2 runs (112 to 120 atoms): 29 to 31 s each on 16 vCPUs (AMD EPYC).", "searches for saddles and their ends with a learned potential, and not DFT (120 atoms): 31 s on one shared H100.", "rev-vdW-DF2 force constants of an adsorbate by finite differences in our DFT code, 2 runs (120 atoms): 1,024 to 1,043 s each on 16 vCPUs (Intel Xeon)."]}